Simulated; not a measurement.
{"formula": "Ca3Cd3CoO8", "space_group": "R-3m", "property": "relaxed structure and formation energy", "method": {"name": "r²SCAN+U (U = 2.3 eV on Co)", "program": "dft", "known_error": "On oxides and halides with a U in our tests, it missed measured formation enthalpies by 0.03 eV per atom and volumes by 1% on average. Its competing phases and elements may have used any of our builds. Put on one zero, their energies agreed within 0.13 meV per atom in nine of ten, but about one magnetic run in fifty ended in another state."}, "notes": ["A learned potential took the relaxation's first steps, and DFT finished it. No distortion of lower symmetry was looked for, except any that an order of spins or orbitals brings, so the crystal may be unstable against one.", "The hull is built from a list of measured and predicted phases of these elements, in the same method. Most of those were relaxed by a learned potential and then loosely by DFT, which in a few left the potential's cell as it was.", "The energies of the metals with a U, and of O₂, F₂ and Cl₂, each have a shift that is fitted to measured formation enthalpies.", "A label such as O1 counts that element's sites, in the structure's order.", "The formation energy is relative to fcc Ca, hcp Cd, Co's fitted energy and O₂'s fitted energy.", "Our list of phases has no other structure of this formula, so none was compared.", "Its gap is called direct or indirect in the zone of the magnetic cell, which is twice as large as the crystal's primitive cell and folds its bands.", "In our tests on oxides, the gap in r²SCAN with a U missed measured ones by 0.5 eV on average, and was about as often too wide as too narrow.", "r²SCAN+U can choose the wrong magnetic order, or give one to a crystal that really has none."], "caution": "Some of these results are doubtful; see the notes after them.", "structure": {"cell": {"a": 6.603, "c": 15.938}, "sites": [["Ca", "9d", 0.5, 0, 0.5], ["Cd", "9e", 0.5, 0, 0], ["Co", "3a", 0, 0, 0], ["O", "6c", 0, 0, 0.2492], ["O", "18h", 0.1394, 0.8606, 0.0694]], "relaxed_in": "r²SCAN+U (U = 2.3 eV on Co)", "before_relaxation": {"source": "a calculated one from the Alexandria database", "space_group": "R-3m", "cell": {"a": 6.683, "c": 16.139}, "sites": [["Ca", "9d", 0.5, 0, 0.5], ["Cd", "9e", 0.5, 0, 0], ["Co", "3a", 0, 0, 0], ["O", "6c", 0, 0, 0.2484], ["O", "18h", 0.1385, 0.8615, 0.07]]}}, "values": {"formation_energy_eV_per_atom": -2.03, "energy_above_hull_meV_per_atom": 55, "band_gap_eV": 1.49, "gap_is_direct": false, "least_direct_gap_eV": 1.83, "density_g_per_cm3": 5.33, "volume_Å3_per_atom": 13.37, "magnetic_order": "antiferromagnetic", "kind_of_order_is_decided_in_this_method": true, "net_moment_μB_per_formula_unit": 0.0, "dimensions_of_bonding": 3, "is_polar": false, "nearest_neighbours_Å": {"Co–O": 1.94, "Ca–O": 2.32, "Cd–O": 2.33}, "neighbours": {"Ca": "6 O (2 at 2.32 and 4 at 2.35 Å) [CaO₆ octahedron, angles 72 to 108°]", "Cd": "6 O (2 at 2.33 and 4 at 2.36 Å) [CdO₆ octahedron, angles 71 to 109°]", "Co": "6 O at 1.94 Å [CoO₆ octahedron]", "O1": "3 Ca at 2.32 Å and 3 Cd at 2.33 Å", "O2": "1 Co at 1.94 Å, 2 Ca at 2.35 Å and 2 Cd at 2.36 Å"}, "shortest_distances_of_other_pairs_Å": {"Ca–Cd": 3.27, "Ca–Co": 3.27, "Ca–Ca": 3.3, "Cd–Cd": 3.3, "Cd–Co": 3.3}, "lowest_mixture_of_other_formulas": [{"formula": "Ca2Cd3O5", "space_group": "C2/m", "share_of_atoms": 0.667, "formation_energy_eV_per_atom": -2.131, "structure_is_from": "OQMD"}, {"formula": "CaCo2O4", "space_group": "Pmmn", "share_of_atoms": 0.233, "formation_energy_eV_per_atom": -1.879, "structure_is_from": "the Materials Project"}, {"formula": "CaO2", "space_group": "C2/c", "share_of_atoms": 0.1, "formation_energy_eV_per_atom": -2.259, "structure_is_from": "OQMD"}], "energy_above_that_mixture_meV_per_atom": 55}, "notes_on_the_results": {"notes": ["The lowest orders that were compared lie within 1 meV per magnetic atom of each other, so in this method the crystal would order only below about 10 K, if at all, unless other pairs of spins couple more strongly.", "Through its 6 O, Ca shares edges with 4 Ca, 4 Cd and 2 Co, and corners with 6 Cd. Through its 6 O, Cd shares edges with 4 Ca, 4 Cd and 2 Co, and corners with 6 Ca. Through its 6 O, Co shares edges with 6 Ca and 6 Cd.", "Occupations of the d shells' natural orbitals, out of 1 for each spin, with U = 2.3 eV on Co: Co, majority 1.00 × 3, 0.58 × 2 and minority 1.00 × 2, 0.38 × 2, 0.14.", "The electrons with a U may settle in several states, and this is the lowest that a search found in this cell."]}, "run_times": {"relaxation_and_ground_state": ["The learned potential PET-OMat, first guess at the structure, which DFT may not use (15 atoms): 10 s on 4 vCPUs (AMD EPYC).", "r²SCAN+U single point, 19 runs: from 8 s (15 atoms, 4×4×4 k-mesh, light settings) to 78 s (15 atoms, 4×4×4 k-mesh, spin-polarised) on 4 vCPUs (Intel Xeon), summing to 11 min.", "r²SCAN+U single point, 6 runs (30 atoms, spin-polarised): from 14 s to 43 s (both of those: 64 k-points, light settings) on 16 vCPUs (Intel Xeon), summing to 2.7 min.", "r²SCAN+U search for the lowest filling of the orbitals, 3 runs (spin-polarised, light settings): from 47 s (30 atoms, 8 k-points) to 7.9 min (15 atoms, 16 k-points) on 4 vCPUs (Intel Xeon), summing to 16 min.", "r²SCAN+U relaxation, 4 runs (15 atoms, spin-polarised): from 23 s (4×4×4 k-mesh, 6 steps) to 1.9 min (6×6×6 k-mesh, 10 steps) on 16 vCPUs (Intel Xeon), summing to 3.5 min.", "r²SCAN+U single point with band energies, 3 runs (30 atoms, 108 k-points, spin-polarised): from 50 s (bands at 78 k-points) to 1.7 min (bands at 47 k-points) on 16 vCPUs, summing to 3.5 min.", "Together these used 4.4 vCPU-hours."]}}